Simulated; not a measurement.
{"formula": "K2CdZn2O4", "space_group": "C2/m", "property": "Bader charges", "method": {"name": "r²SCAN, with Bader's analysis of the density", "program": "our DFT code", "known_error": "In our tests on over 100 crystals, our DFT code's and VASP's mean charges of an element differed by 0.01 e in the median, and by about 0.3 e at most, in perchlorates, where our DFT code's match a calculation with all the electrons."}, "notes": ["A Bader charge is not an oxidation state: in a salt it's usually smaller, and in an alloy it also counts how the atoms share the space.", "Our own script averages the atoms' charges, and gives any maximum of the density on a bond between two like atoms of a non-metal or metalloid to those atoms.", "The remaining notes are on the crystal's structure and ground state.", "The gap of an oxide of Zn, Cd, In or tetravalent Sn in r²SCAN is often half the real one."], "structure": {"cell": {"a": 13.612, "b": 3.356, "c": 6.236, "beta": 108.03}, "sites": [["K", "4i", 0.1235, 0, 0.5292], ["Cd", "2a", 0, 0, 0], ["Zn", "4i", 0.3278, 0, 1.0002], ["O", "4i", 0.217, 0, 0.1718], ["O", "4i", 0.4663, 0, 0.2117]], "relaxed_in": "r²SCAN", "starting_structure": "a calculated one from the Alexandria database"}, "values": {"mean_charges_e": {"K": 0.84, "Cd": 1.16, "Zn": 1.18, "O": -1.3}, "mean_basin_volumes_Å3": {"K": 18.9, "Cd": 14.9, "Zn": 10.6, "O": 15.4}}, "ground_state": {"method": "r²SCAN", "program": "our DFT code", "energy_above_hull_meV_per_atom": 23, "magnetic_order": "none"}, "run_times": {"this_property": ["Our DFT code, r²SCAN single point with Bader charges (9 atoms, 288 k-points): 27 s on 4 vCPUs (Intel Xeon)."]}}